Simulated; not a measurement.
{"formula": "Tl2PaNpO6", "space_group": "I4/mmm", "property": "band gap", "method": {"name": "HSE06, without phonons or spin–orbit coupling", "program": "dft", "known_error": "We have no test on such magnets, and in our tests on four magnetic dioxides of actinides HSE06 missed the measured gap by 0.3 eV on average."}, "notes": ["The least direct gap is taken within one spin.", "HSE06's band edges were sought on its k-mesh, at points where the ground state's bands lie at or near their edges, and where its own levels pointed to a narrower gap. So a place that symmetry doesn't fix is usually taken from those bands, and is only rough.", "Spin–orbit coupling, which is left out, splits a partly filled f shell, and may change this gap markedly.", "Coordinates of k are in the reciprocal axes of the conventional cell.", "The remaining notes are on the crystal's structure and ground state.", "Few compounds of Pa have been made, so a missing competing phase is likelier than usual.", "A partly filled 5f shell has several states in r²SCAN, and a calculation can end in one that is up to 0.1 eV per atom above the lowest, with another gap and another ranking of the magnetic orders. An order of the 5f electrons can distort a crystal far more here than it really does: in our tests it strained a cubic one by 3.5%.", "The ground state's moments on neptunium are the spins alone, without the orbital moments that spin–orbit coupling brings. The real moments on neptunium, and their order, may be quite different, or they may vanish.", "r²SCAN puts the filled 5f levels of neptunium too high and the empty ones too low, so the real gap may be much wider than r²SCAN's, as it was by 1.5 to 2 eV in our tests of three dioxides.", "r²SCAN can choose the wrong magnetic order, or give one to a crystal that really has none."], "caution": "The crystal's structure or ground state is in some doubt; see the notes after the results.", "structure": {"cell": {"a": 6.135, "c": 8.751}, "sites": [["Tl", "4d", 0, 0.5, 0.25], ["Pa", "2a", 0, 0, 0], ["Np", "2b", 0, 0, 0.5], ["O", "4e", 0, 0, 0.2395], ["O", "8h", 0.2578, 0.2578, 0]], "relaxed_in": "r²SCAN", "starting_structure": "a calculated one from the Alexandria database"}, "values": {"band_gap_eV": 3.09, "gap_type": "indirect, but nearly direct", "valence_top_at": "near k = (0.72, 0, 0)", "conduction_bottom_at": "near k = (0.5, 0, 0)", "least_direct_gap_eV": 3.12, "least_direct_gap_at": "near k = (0.72, 0, 0)", "band_gap_with_spin_orbit_eV": null}, "ground_state": {"method": "r²SCAN", "program": "dft", "energy_above_hull_meV_per_atom": 26, "band_gap_eV": 1.09, "band_gap_with_spin_orbit_eV": 1.01, "magnetic_order": "ferromagnetic", "kind_of_order_is_decided_in_this_method": false}, "notes_on_the_results": {"notes": ["At their nearest, the two edges' k-points lie 0.23 Å⁻¹ apart.", "Both edges belong to the majority spin.", "HSE06 with spin–orbit coupling isn't set up here for magnets. The change that the coupling makes in r²SCAN would leave a gap of 3.02 eV, but what it does to this partly filled shell there needn't hold in HSE06.", "The remaining notes are on the crystal's structure and ground state.", "The crystal's relaxation began in space group Fm-3m with 10 atoms in the primitive cell, and didn't keep that symmetry.", "The magnetic order is undecided, since the lowest states are too close to rank with confidence."]}, "run_times": {"this_property": ["HSE06 single point with band energies, 2 runs (10 atoms, 48 k-points, bands at 5 k-points, spin-polarised): 2.0 to 4.0 min each on 16 vCPUs (Intel Xeon).", "PBEsol+U single point, 2 runs (10 atoms, 16 k-points, spin-polarised): 11 to 24 s each on 4 vCPUs (Intel Xeon).", "PBEsol+U search for the lowest filling of the orbitals (10 atoms, 16 k-points, spin-polarised, light settings): 2.3 min on 4 vCPUs (Intel Xeon).", "Together these used 1.8 vCPU-hours."]}}